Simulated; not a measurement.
{"series": "Loss of Cl from NClₙF₃₋ₙ as a radical, in the gas", "what_changes": "the number of Cl ligands, n", "about": "These values are gathered from the members' own records, and the series may have further members that aren't given here. A pair of members is compared in the methods that have both. The methods disagree on it if two put it in opposite orders, each by more than any stated margin, and it's otherwise too close to tell if one is within that margin. Signs are counted likewise. A percentage is null where the mean size is within the margin. Agreement between methods doesn't show that they're right.", "quantities": [{"quantity": "the reaction's enthalpy at 298 K, in kJ/mol", "methods_and_checks": ["Single points, in Gaussian bases, on PBE0-D3(BJ) structures, with shared vibrational and spin–orbit terms. CCSD(T) is in a triple-zeta basis, with MP2's correction to quadruple zeta. A member may never have been made. The check that follows covers only the members that are marked as within it. On 36 measured main-group bond enthalpies (nearly all to H, halogens or alkyls, and none of them to Ga or In), ωB97M-V is off by a mean of 10 kJ/mol (3.1%), and passes the marks that were set beforehand."], "members": [{"member": "NF2Cl", "ωB97M-V": 149.5, "PBE0-D3(BJ)": 141.2, "r²SCAN-D4": 144.3, "ωB97M(2)": 144.2, "CCSD(T)": 144.1}, {"member": "NFCl2", "ωB97M-V": 151.1, "PBE0-D3(BJ)": 141.5, "r²SCAN-D4": 140.0, "ωB97M(2)": 148.8, "CCSD(T)": 147.2}, {"member": "NCl3", "ωB97M-V": 146.8, "PBE0-D3(BJ)": 135.3, "r²SCAN-D4": 129.8, "ωB97M(2)": 146.4, "CCSD(T)": 143.5}], "agreement": {"margin": 4.0, "all methods": {"on_each_member's_sign": {"agree": 3, "disagree": 0}, "on_each_pair's_order": {"agree": 0, "disagree": 1, "too_close_to_tell": 2}}, "PBE0-D3(BJ) against ωB97M-V": {"on_each_member's_sign": {"agree": 3, "disagree": 0}, "on_each_pair's_order": {"agree": 1, "disagree": 0, "too_close_to_tell": 2}, "mean_difference": -9.8, "mean_absolute_difference_as_percent_of_the_mean_size": 6.6, "mean_absolute_difference_in_changes_between_members_as_percent_of_their_mean_size": null}, "r²SCAN-D4 against ωB97M-V": {"on_each_member's_sign": {"agree": 3, "disagree": 0}, "on_each_pair's_order": {"agree": 1, "disagree": 0, "too_close_to_tell": 2}, "mean_difference": -11.1, "mean_absolute_difference_as_percent_of_the_mean_size": 7.4, "mean_absolute_difference_in_changes_between_members_as_percent_of_their_mean_size": null}, "ωB97M(2) against ωB97M-V": {"on_each_member's_sign": {"agree": 3, "disagree": 0}, "on_each_pair's_order": {"agree": 0, "disagree": 0, "too_close_to_tell": 3}, "mean_difference": -2.67, "mean_absolute_difference_as_percent_of_the_mean_size": 1.8, "mean_absolute_difference_in_changes_between_members_as_percent_of_their_mean_size": null}, "CCSD(T) against ωB97M-V": {"on_each_member's_sign": {"agree": 3, "disagree": 0}, "on_each_pair's_order": {"agree": 0, "disagree": 0, "too_close_to_tell": 3}, "mean_difference": -4.2, "mean_absolute_difference_as_percent_of_the_mean_size": 2.8, "mean_absolute_difference_in_changes_between_members_as_percent_of_their_mean_size": null}}}, {"quantity": "the length of the bond that breaks, in Å", "methods_and_checks": ["Relaxed in PBE0-D3(BJ), in the DFT code. On 33 measured gas-phase bond lengths, PBE0-D3(BJ) is off by a mean of 0.009 Å (0.5%), and passes the marks that were set beforehand."], "members": [{"member": "NF2Cl", "PBE0-D3(BJ)": 1.753}, {"member": "NFCl2", "PBE0-D3(BJ)": 1.744}, {"member": "NCl3", "PBE0-D3(BJ)": 1.745}]}]}